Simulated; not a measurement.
{"formula": "C6H18Si2Te", "space_group": "C2/c", "property": "spin–orbit splittings at the band edges", "method": {"name": "r²SCAN with spin–orbit coupling", "program": "dft", "known_error": "In our tests on 11 semiconductors with no atom heavier than tellurium, r²SCAN's split-off energies were typically 5% under the measured ones (in Carrier and Wei, arXiv:cond-mat/0403409), while its gaps are usually too narrow, and its spin splittings have had only one test against measurement (Sakano et al., arXiv:1205.3005)."}, "notes": ["The bands, and so the gap, were made self-consistent with spin–orbit coupling, with no atom moved.", "The crystal has an inversion, which with time reversal keeps every level twofold, so no band's spins are split.", "Coordinates of k are in the reciprocal axes of the conventional cell.", "The remaining notes are on the crystal's structure and ground state.", "In a crystal of molecules, the gap in r²SCAN+rVV10 was typically 35 to 45% narrower than by G₀W₀ in our tests."], "structure": {"cell": {"a": 9.446, "b": 10.891, "c": 11.594, "beta": 103.93}, "sites": [["Si", "8f", 0.1883, 0.1157, 0.2099], ["C", "8f", 0.1033, 0.2432, 0.1092], ["C", "8f", 0.2025, 0.3236, 0.6455], ["C", "8f", 0.1943, 0.4795, 0.8637], ["H", "8f", 0.0259, 0.2973, 0.1445], ["H", "8f", 0.0461, 0.2071, 0.0226], ["H", "8f", 0.1195, 0.2599, 0.6612], ["H", "8f", 0.105, 0.4238, 0.8807], ["H", "8f", 0.1475, 0.3979, 0.5888], ["H", "8f", 0.147, 0.4431, 0.3076], ["H", "8f", 0.1894, 0.3054, 0.0961], ["H", "8f", 0.2422, 0.0152, 0.5516], ["H", "8f", 0.2296, 0.2257, 0.403], ["Te", "4e", 0, 0.9674, 0.25]], "relaxed_in": "r²SCAN+rVV10", "starting_structure": "a calculated one from the Materials Project"}, "values": {"r²SCAN_gap_without_the_coupling_eV": 4.31, "r²SCAN_gap_with_the_coupling_eV": 4.29, "valence_top_at": "zone-boundary point k = (0, 1, 0)", "conduction_bottom_at": "near k = (0.08, 0, −0.08)", "valence_spin_splitting_meV": 0, "valence_spin_splitting_coefficient_α_eV_Å": 0, "conduction_spin_splitting_meV": 0, "conduction_spin_splitting_coefficient_α_eV_Å": 0}, "ground_state": {"method": "r²SCAN+rVV10", "program": "dft", "energy_above_hull_meV_per_atom": 28, "magnetic_order": "none"}, "notes_on_the_results": {"notes": ["Without the coupling, neither edge is a threefold level that lies clear of the other bands, so no split-off energy is given."]}, "run_times": {"this_property": ["r²SCAN single point, 2 runs (54 atoms): 6 s (18 k-points) and 10 s (75 k-points) on 16 vCPUs (Intel Xeon).", "r²SCAN single point with band energies, 3 runs (54 atoms, 18 k-points): from 4 s (bands at 11 k-points) to 20 s (bands at 53 k-points) on 16 vCPUs, summing to 35 s.", "r²SCAN+SOC single point with band energies (54 atoms, 18 k-points, with a search for the band edges over many further k-points): 10 s on 16 vCPUs (AMD EPYC).", "Together these used 16 vCPU-minutes."]}}